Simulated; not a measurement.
{"formula": "YHg", "space_group": "Pm-3m", "property": "Bader charges", "method": {"name": "r²SCAN, with Bader's analysis of the density", "program": "our DFT code", "known_error": "In our tests on over 100 crystals, our DFT code's and VASP's mean charges of an element differed by 0.01 e in the median, and by about 0.3 e at most, in perchlorates, where our DFT code's match a calculation with all the electrons."}, "notes": ["A Bader charge is not an oxidation state: in a salt it's usually smaller, and in an alloy it also counts how the atoms share the space.", "Our own script averages the atoms' charges, and gives any maximum of the density on a bond between two like atoms of a non-metal or metalloid to those atoms.", "Electrons between the atoms, as in an electride, count as an atom's unless the density has a maximum there.", "The values leave out spin–orbit coupling."], "structure": {"cell": {"a": 3.705}, "sites": [["Y", "1a", 0, 0, 0], ["Hg", "1b", 0.5, 0.5, 0.5]], "relaxed_in": "r²SCAN", "starting_structure": "a measured one from the Crystallography Open Database"}, "values": {"mean_charges_e": {"Y": 1.65, "Hg": -1.65}, "mean_basin_volumes_Å3": {"Y": 17.1, "Hg": 33.7}}, "ground_state": {"method": "r²SCAN", "program": "our DFT code", "energy_above_hull_meV_per_atom": 0, "magnetic_order": "none"}, "run_times": {"this_property": ["Our DFT code, r²SCAN single point with Bader charges (2 atoms, 4,394 k-points): 5 s on 4 vCPUs (AMD EPYC)."]}}